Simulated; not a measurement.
{"formula": "LaBiO2S", "space_group": "P3m1", "property": "dielectric response", "method": {"name": "r²SCAN perturbation theory, at 0 K", "program": "dft", "known_error": "In our tests of r²SCAN on salts of Pb or Bi, without spin–orbit coupling, the static permittivity was typically 17% from the measured one and up to 68% (12 crystals), and no electronic permittivity under 10 was compared with a measurement."}, "notes": ["r²SCAN can greatly overstate the polar distortion of a salt of Pb or Bi, and the frequencies and the static permittivity may then be well off.", "The indices and the reflectance, at normal incidence, hold well below the gap and above the vibrations, and the polarisability is by Clausius and Mossotti's relation. A single permittivity is a mean over directions, and the single index and the reflectance follow from the mean electronic permittivity. The principal indices are listed lowest first, and the birefringence is their spread.", "Tensors have x along a and y in the plane of a and b, and a Born tensor is that of the atom at its site's listed position, with a row for each direction of the field. An element's sites are numbered in the structure's order.", "The listed frequencies are harmonic, at Γ and transverse, with each degenerate set given once. Stability away from Γ wasn't calculated.", "The static permittivity is for a cell that keeps its shape, so it leaves out any part from a piezoelectric strain.", "The remaining notes are on the crystal's structure and ground state.", "Without spin–orbit coupling, the gap in r²SCAN of a compound of Pb, Bi or Po can be far wider than the real one, as it is in PbTe and Bi₂Te₃.", "With spin–orbit coupling a gap in r²SCAN is usually too narrow, so it needn't be nearer the real one than the gap without."], "caution": "Some of these results are doubtful; see the notes after them.", "structure": {"cell": {"a": 4.018, "c": 6.871}, "sites": [["La", "1a", 0, 0, 0], ["Bi", "1b", "1/3", "2/3", 0.4392], ["O", "1a", 0, 0, 0.3504], ["O", "1b", "1/3", "2/3", 0.1002], ["S", "1c", "2/3", "1/3", 0.7193]], "relaxed_in": "r²SCAN", "starting_structure": "a calculated one from the Open Quantum Materials Database"}, "values": {"static_permittivity": 35.3, "electronic_permittivity": 6.59, "ionic_permittivity": 28.8, "refractive_index": 2.57, "principal_refractive_indices": [2.565, 2.565, 2.571], "birefringence": 0.006, "reflectance_below_the_gap": 0.193, "electronic_polarisability_Å3_per_formula_unit": 14.9, "static_permittivity_tensor": [[37.2, 0, 0], [0, 37.2, 0], [0, 0, 31.5]], "electronic_permittivity_tensor": [[6.58, 0, 0], [0, 6.58, 0], [0, 0, 6.61]], "born_charges_e": [{"site": "La", "mean": 4.3, "tensor": [[3.95, 0, 0], [0, 3.95, 0], [0, 0, 4.98]]}, {"site": "Bi", "mean": 4.94, "tensor": [[5.02, 0, 0], [0, 5.02, 0], [0, 0, 4.78]]}, {"site": "O1", "mean": -3.27, "tensor": [[-3.45, 0, 0], [0, -3.45, 0], [0, 0, -2.92]]}, {"site": "O2", "mean": -3.11, "tensor": [[-2.79, 0, 0], [0, -2.79, 0], [0, 0, -3.74]]}, {"site": "S", "mean": -2.86, "tensor": [[-2.74, 0, 0], [0, -2.74, 0], [0, 0, -3.09]]}], "infrared_active_frequencies_cm-1": [71, 156, 165, 193, 267, 345, 370, 403], "permittivity_that_each_adds": [6.92, 4.8, 9.94, 2.72, 3.2, 0.39, 0.21, 0.57], "other_optical_frequencies_cm-1": [], "highest_polar_longitudinal_frequency_cm-1": 506}, "ground_state": {"method": "r²SCAN", "program": "dft", "energy_above_hull_meV_per_atom": 55, "magnetic_order": "none"}, "notes_on_the_results": {"notes": ["The k-mesh may be coarse for the vibrations. It wasn't refined further, since a small error in their forces would change the static permittivity by under 4%.", "Of the 28.8 that the ions add to the mean permittivity, 9.94 comes from the vibration at 165 cm⁻¹ (kinetic energy 69% S, 20% La and 11% O), 6.92 from that at 71 cm⁻¹ (48% Bi and 43% La) and 4.80 from that at 156 cm⁻¹ (39% S, 39% Bi and 13% O). The polar vibrations' mean frequency, weighted by what each adds and taken over inverse squares, is 118 cm⁻¹.", "The lowest optical vibration's kinetic energy is 48% Bi and 43% La, and the highest one's 84% O and 14% S."]}, "run_times": {"this_property": ["r²SCAN DFPT Γ-point phonons, permittivity and Born charges with their ground state (5 atoms, 144 k-points, further k-points of its own for the field's response): 45 s on 4 vCPUs (Intel Xeon)."]}}